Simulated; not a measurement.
{"material": "VPd₃ on Si(111)", "family": "metallic compounds on silicon and germanium", "design": {"semiconductor": "Si", "face": "(111)", "contact": "VPd3"}, "name": "VPd₃ on Si(111)", "semiconductor": "Si", "semiconductor_face": "(111)", "contact": "VPd3", "contact_structure": "relaxed from COD 2311010", "contact_space_group": "I4/mmm", "spin": "none, so any magnetic order is left out", "terminating_element": null, "segregated_element": null, "method": "Periodic cells of alternating semiconductor and contact, each with two interfaces and its own orientation of the contact, which takes the strain. The learned potential PET-MAD chose each cell's endings and arrangement. Our DFT code then relaxed all but the semiconductor's middle in r²SCAN (PAW, 480 eV). A barrier joins r²SCAN's Fermi level to the bulk's HSE06 band edges through the electrostatic potential in that middle, with spin–orbit coupling in the valence edge. It and the interface energy are means of the cell's two interfaces. The interface energy is against the bulk semiconductor and the strained contact, whose strain energy is the learned potential's, at the chemical potentials given, which are in the middle of any range that is left free, and against the pure element for any added atoms. That with no reservoir has each cell at the potentials that favour it least, of those that the two crystals allow. A relaxation has settled once its forces are under 0.12 eV/Å and the next step promises under 0.03 eV, or once they are under 0.35 eV/Å and two steps have gained under 0.03 eV.", "check_against_measurements": {"summary": "This method failed its comparison with measurements on such contacts. Against published barriers of 12 compound contacts on Si and Ge, half of them sputtered nitrides and most with one reading, it was 0.30 eV off (root mean square). The difference between two contacts was 0.36 eV off, which is worse than the 0.26 eV of predicting none, and had the right sign in only 7 of 18 pairs that differ by 0.2 eV or more. Three of the nitrides, including the worst miss, had an amorphous layer at the interface, which the calculation lacks, but it fails without them too. SiGe and interface energies are unchecked. So these values are this method's, and aren't known to be a real contact's.", "properties": {}}, "notes": ["every interface is clean and at 0 K; the search lets the outer 3 to 4 Å of each crystal mix, which for a reactive metal can take up most or all of the contact, as that may be only 11 Å thick", "the search is short and can miss the lowest arrangement, and the barriers have no image lowering or band bending", "the k-mesh is shifted to leave out the zone's centre, so states at a band's very edge aren't sampled; a negative barrier means that the Fermi level lies in the band, and its size is rough", "VASP supplied the band edges' small steps from the k-mesh to the true extrema, and the spin–orbit shift"], "caution": "Some of these results are doubtful; see the notes after them.", "electron_barrier_eV": 0.53, "hole_barrier_eV": 0.59, "hse06_band_gap_eV": 1.12, "interface_energy_J_per_m2": -0.78, "interface_energy_with_no_reservoir_J_per_m2": -0.55, "values_are": "means over the cells", "cells_without_a_result": 0, "barrier_standard_error_eV": 0.07, "barrier_standard_error_is": "from the 0.14 eV by which such a contact's cells usually scatter", "chemical_potentials_against_the_elements_eV": {"Si": 0.0, "V": -0.49, "Pd": -0.16}, "cells": [{"contact_face": "(101)", "contact_strains_percent": [5.8, -6.2], "area_angstrom2": 115.3, "formula": "Pd88Si144V21", "electron_barrier_eV": 0.59, "hole_barrier_eV": 0.53, "interface_energy_J_per_m2": -1.01, "depth_of_the_deepest_atom_whose_bonding_differs_from_the_bulks_angstrom": 4.0, "k_mesh": [4, 2, 1], "largest_force_eV_per_angstrom": 0.052, "relaxation_settled": true, "thickest_mixed_layer_angstrom": 3.8, "contact_atoms": 109, "contact_atoms_over_3.6_angstrom_from_the_semiconductors": 37, "structure_from_the_learned_potential": {"lattice_angstrom": [[-1.923, 9.993, 0.0], [-11.539, 0.0, 0.0], [-3.107, 2.15, 37.735]], "species": ["V", "V", "V", "V", "V", "V", "V", "Pd", "Pd", "Pd", "Pd", "Pd", "Pd", "Pd", "Si", "Si", "Si", "Si", "Si", "Si", "Pd", "Pd", "Si", "Pd", "Pd", "Pd", "Pd", "Si", "Pd", "Si", "Pd", "Pd", "Pd", "Pd", "Pd", "Pd", "Pd", "Pd", "Pd", "Si", "Si", "Si", "Si", "Si", "Si", "Si", "Si", "Si", "Si", "Si", "Si", "Si", "Si", "Si", "Si", "Si", "Si", "Si", "Si", "Si", "Si", "Si", "Si", "Si", "Si", "Si", "Si", "Si", "Si", "Si", "Si", "Si", "Si", "Si", "Si", "Si", "Si", "Si", "Si", "Si", "Si", "Si", "Si", "Si", "Si", "Si", "Si", "Si", "Si", "Si", "Si", "Si", "Si", "Si", "Si", "Si", "Si", "Si", "Si", "Si", "Si", "Si", "Si", "Si", "Si", "Si", "Si", "Si", "Si", "Si", "Si", "Si", "Si", "Si", "Si", "Si", "Si", "Si", "Si", "Si", "Si", "Si", "Si", "Si", "Si", "Si", "Si", "Si", "Si", "Si", "Si", "Si", "Si", "Si", "Si", "Si", "Si", "Si", "Si", "Si", "Si", "Si", "Si", "Si", "Si", "Si", "Si", "Si", "Si", "Si", "Si", "Si", "Si", "Si", "Si", "Si", "Si", "Si", "Si", "Si", "Si", "Si", "Si", "Si", "Pd", "Pd", "Pd", "Pd", "Pd", "Pd", "Pd", "Pd", "Pd", "Si", "Si", "Si", "Si", "Pd", "Pd", "Pd", "Pd", "Si", "Si", "Pd", "Pd", "Pd", "Si", "Si", "Si", "Si", "Pd", "Pd", "Pd", "Pd", "Pd", "Pd", "Pd", "V", "V", "V", "V", "V", "V", "V", "Pd", "Pd", "Pd", "Pd", "Pd", "Pd", "Pd", "Pd", "Pd", "Pd", "Pd", "Pd", "Pd", "Pd", "Pd", "Pd", "Pd", "Pd", "Pd", "Pd", "Pd", "V", "V", "V", "V", "V", "V", "V", "Pd", "Pd", "Pd", "Pd", "Pd", "Pd", "Pd", "Pd", "Pd", "Pd", "Pd", "Pd", "Pd", "Pd", "Pd", "Pd", "Pd", "Pd", "Pd", "Pd", "Pd"], "cartesian_positions_angstrom": [[-2.65, 8.368, -14.133], [-5.218, 4.137, -13.935], [-9.756, 2.813, -13.912], [-9.47, 9.985, -13.879], [-7.314, 6.889, -13.9], [-2.798, 1.275, -13.764], [-11.972, 5.75, -13.325], [-9.757, 7.582, -12.91], [-5.555, 1.471, -12.679], [-12.044, 2.849, -12.722], [-9.81, 0.4, -12.699], [-7.777, 4.299, -12.626], [-5.202, 8.494, -12.768], [-3.233, 6.499, -12.372], [-7.706, 8.786, -12.324], [-12.544, 7.986, -12.181], [-2.251, 4.406, -11.997], [-5.845, 5.996, -12.171], [-7.864, 1.901, -11.99], [-9.972, 5.22, -11.853], [-1.023, -0.122, -12.094], [-4.804, 3.897, -11.542], [-3.592, 0.655, -11.511], [-9.75, 2.948, -10.935], [-8.063, 6.584, -10.956], [-9.293, 9.821, -10.89], [-10.942, 7.198, -10.57], [-11.696, 1.622, -10.694], [-2.388, 2.518, -10.543], [-4.291, 7.786, -10.628], [-6.483, 8.828, -10.209], [-7.274, 3.701, -10.001], [-2.04, 7.883, -9.938], [-3.036, 5.185, -9.774], [-9.961, 0.205, -9.927], [-5.183, 1.566, -9.857], [-11.919, 4.552, -10.382], [-5.671, 6.057, -9.732], [-3.924, 9.99, -9.584], [-9.568, 3.354, -8.493], [-7.794, 6.714, -8.466], [-7.731, -0.023, -8.458], [-11.542, 6.675, -8.344], [-5.727, 3.39, -8.261], [-1.886, 3.441, -8.31], [-11.53, 0.019, -8.114], [-3.841, 6.788, -8.085], [-3.958, 0.101, -8.098], [-7.722, 4.524, -7.538], [-9.646, 7.821, -7.501], [-9.553, 1.201, -7.512], [-5.897, 7.81, -7.467], [-3.836, 4.484, -7.448], [-11.457, 4.463, -7.524], [-5.942, 1.17, -7.455], [-1.952, 1.248, -7.435], [-1.841, 7.797, -7.388], [-7.693, 4.442, -5.104], [-9.616, 7.773, -5.104], [-9.616, 1.11, -5.104], [-3.846, 4.442, -5.104], [-5.77, 7.773, -5.104], [-5.77, 1.11, -5.104], [-11.539, 4.442, -5.104], [-1.923, 7.773, -5.104], [-1.923, 1.11, -5.104], [-5.77, 5.552, -4.318], [-7.693, 8.883, -4.318], [-7.693, 2.221, -4.318], [-1.923, 5.552, -4.318], [-3.846, 8.883, -4.318], [-3.846, 2.221, -4.318], [-9.616, 5.552, -4.318], [-11.539, 8.883, -4.318], [-11.539, 2.221, -4.318], [-5.77, 5.552, -1.963], [-7.693, 8.883, -1.963], [-7.693, 2.221, -1.963], [-1.923, 5.552, -1.963], [-3.846, 8.883, -1.963], [-3.846, 2.221, -1.963], [-9.616, 5.552, -1.963], [-11.539, 8.883, -1.963], [-11.539, 2.221, -1.963], [-3.846, 6.662, -1.178], [-5.77, 9.993, -1.178], [-5.77, 3.331, -1.178], [-11.539, 6.662, -1.178], [-1.923, 9.993, -1.178], [-1.923, 3.331, -1.178], [-7.693, 6.662, -1.178], [-9.616, 9.993, -1.178], [-9.616, 3.331, -1.178], [-3.846, 6.662, 1.178], [-5.77, 9.993, 1.178], [-5.77, 3.331, 1.178], [-11.539, 6.662, 1.178], [-1.923, 9.993, 1.178], [-1.923, 3.331, 1.178], [-7.693, 6.662, 1.178], [-9.616, 9.993, 1.178], [-9.616, 3.331, 1.178], [-1.923, 7.773, 1.963], [-1.923, 1.11, 1.963], [-3.846, 4.442, 1.963], [-9.616, 7.773, 1.963], [-9.616, 1.11, 1.963], [-11.539, 4.442, 1.963], [-5.77, 7.773, 1.963], [-5.77, 1.11, 1.963], [-7.693, 4.442, 1.963], [-1.923, 7.773, 4.318], [-1.923, 1.11, 4.318], [-3.846, 4.442, 4.318], [-9.616, 7.773, 4.318], [-9.616, 1.11, 4.318], [-11.539, 4.442, 4.318], [-5.77, 7.773, 4.318], [-5.77, 1.11, 4.318], [-7.693, 4.442, 4.318], [-11.539, 8.883, 5.104], [-11.539, 2.221, 5.104], [-1.923, 5.552, 5.104], [-7.693, 8.883, 5.104], [-7.693, 2.221, 5.104], [-9.616, 5.552, 5.104], [-3.846, 8.883, 5.104], [-3.846, 2.221, 5.104], [-5.77, 5.552, 5.104], [-7.676, 2.203, 7.455], [-9.638, 5.562, 7.451], [-11.558, 2.168, 7.445], [-3.833, 2.243, 7.464], [-7.69, 8.906, 7.468], [-5.774, 5.55, 7.475], [-3.87, 8.898, 7.462], [-1.923, 5.551, 7.465], [-11.561, 8.904, 7.483], [-9.635, 3.306, 8.135], [-7.708, 6.675, 8.226], [-9.612, 9.986, 8.279], [-3.846, 6.677, 8.231], [-1.886, 3.325, 8.254], [-5.766, 3.323, 8.261], [-11.557, 6.68, 8.24], [-3.852, 0.043, 8.272], [-1.969, 9.967, 8.33], [-9.68, 3.253, 10.455], [-7.78, 6.548, 10.572], [-9.578, 9.976, 10.644], [-3.791, 6.626, 10.603], [-1.76, 3.214, 10.621], [-5.713, 3.254, 10.645], [-3.748, 0.119, 10.642], [-11.575, 6.704, 10.59], [-2.11, 9.993, 10.735], [-9.666, 0.986, 11.278], [-3.724, 4.347, 11.265], [-5.762, 7.824, 11.183], [-7.73, 4.29, 11.276], [-11.424, 4.517, 11.461], [-9.666, 7.783, 11.497], [-5.807, 1.122, 11.615], [-1.946, 7.751, 11.616], [-1.952, 1.204, 11.83], [-7.43, 7.434, 12.806], [-10.117, 0.044, 13.505], [-9.581, 2.814, 12.905], [-4.188, 7.574, 13.079], [-6.2, 10.042, 13.167], [-10.694, 5.184, 13.756], [-1.588, 3.893, 13.223], [-6.738, 2.9, 13.376], [-3.726, 5.259, 13.429], [-8.259, 5.012, 13.538], [-11.908, 1.796, 13.57], [-10.84, 7.663, 13.65], [-1.64, 6.834, 13.988], [-4.03, 2.796, 14.147], [-5.956, 5.604, 14.32], [-3.591, 9.963, 14.385], [-7.776, 9.002, 14.585], [-8.333, 1.504, 14.541], [-8.317, 6.757, 15.278], [-10.03, 9.202, 15.269], [-10.476, 2.313, 15.409], [-3.626, 0.766, 15.488], [-12.619, 4.849, 15.478], [-3.343, 7.821, 15.486], [-5.763, 3.634, 15.619], [-8.286, 3.921, 15.741], [-5.816, 8.176, 15.722], [-6.172, 1.108, 15.765], [-1.652, 2.418, 15.788], [-3.578, 5.218, 15.794], [-12.93, 9.345, 16.05], [-10.965, 6.666, 16.043], [-6.391, 5.634, 17.055], [-3.786, 9.85, 17.128], [-4.059, 2.655, 17.102], [-1.67, 6.912, 17.116], [-8.798, 1.197, 17.129], [-10.909, 4.122, 17.101], [-8.492, 8.428, 17.227], [-8.88, 5.796, 17.767], [-4.209, 7.209, 17.736], [-6.668, 2.95, 17.78], [-1.969, 4.346, 17.803], [-4.461, 0.071, 17.741], [-11.348, 1.505, 17.808], [-10.988, 8.71, 17.858], [-9.177, 3.211, 18.677], [-4.562, 4.654, 18.631], [-6.96, 0.402, 18.736], [-2.315, 1.805, 18.736], [-6.702, 7.514, 18.724], [-2.03, 8.906, 18.727], [-11.396, 6.122, 18.792], [-7.138, 4.871, 19.613], [-2.497, 6.303, 19.617], [-4.921, 2.044, 19.61], [-11.769, 3.499, 19.623], [-4.638, 9.141, 19.604], [-9.572, 0.652, 19.634], [-9.26, 7.725, 19.638], [-4.91, 6.567, 20.418], [-11.78, 8.135, 20.482], [-2.753, 3.849, 20.561], [-9.625, 5.198, 20.471], [-0.516, 0.931, 20.454], [-7.424, 2.376, 20.464], [-7.041, 9.425, 20.566], [-7.357, 6.858, 21.363], [-2.666, 8.432, 21.322], [-5.207, 4.153, 21.348], [-12.178, 5.561, 21.384], [-3.016, 1.202, 21.293], [-9.87, 2.706, 21.348], [-9.597, 9.789, 21.337], [-7.761, 4.275, 22.344], [-3.259, 5.917, 22.37], [-5.648, 1.512, 22.23], [-0.929, 2.943, 22.233], [-5.208, 8.406, 22.304], [-12.201, 10.096, 22.228], [-10.067, 7.156, 22.182], [-5.804, 5.969, 23.471], [-12.62, 7.488, 23.285], [-3.464, 3.122, 23.123], [-10.35, 4.64, 23.166], [-1.327, 0.381, 23.16], [-8.154, 1.712, 23.167], [-7.837, 8.799, 23.074]]}, "structure_relaxed_in_r2scan": {"lattice_angstrom": [[-1.923, 9.993, 0.0], [-11.539, 0.0, 0.0], [-3.089, 2.154, 37.685]], "species": ["V", "V", "V", "V", "V", "V", "V", "Pd", "Pd", "Pd", "Pd", "Pd", "Pd", "Pd", "Si", "Si", "Si", "Si", "Si", "Si", "Pd", "Pd", "Si", "Pd", "Pd", "Pd", "Pd", "Si", "Pd", "Si", "Pd", "Pd", "Pd", "Pd", "Pd", "Pd", "Pd", "Pd", "Pd", "Si", "Si", "Si", "Si", "Si", "Si", "Si", "Si", "Si", "Si", "Si", "Si", "Si", "Si", "Si", "Si", "Si", "Si", "Si", "Si", "Si", "Si", "Si", "Si", "Si", "Si", "Si", "Si", "Si", "Si", "Si", "Si", "Si", "Si", "Si", "Si", "Si", "Si", "Si", "Si", "Si", "Si", "Si", "Si", "Si", "Si", "Si", "Si", "Si", "Si", "Si", "Si", "Si", "Si", "Si", "Si", "Si", "Si", "Si", "Si", "Si", "Si", "Si", "Si", "Si", "Si", "Si", "Si", "Si", "Si", "Si", "Si", "Si", "Si", "Si", "Si", "Si", "Si", "Si", "Si", "Si", "Si", "Si", "Si", "Si", "Si", "Si", "Si", "Si", "Si", "Si", "Si", "Si", "Si", "Si", "Si", "Si", "Si", "Si", "Si", "Si", "Si", "Si", "Si", "Si", "Si", "Si", "Si", "Si", "Si", "Si", "Si", "Si", "Si", "Si", "Si", "Si", "Si", "Si", "Si", "Si", "Si", "Si", "Si", "Si", "Pd", "Pd", "Pd", "Pd", "Pd", "Pd", "Pd", "Pd", "Pd", "Si", "Si", "Si", "Si", "Pd", "Pd", "Pd", "Pd", "Si", "Si", "Pd", "Pd", "Pd", "Si", "Si", "Si", "Si", "Pd", "Pd", "Pd", "Pd", "Pd", "Pd", "Pd", "V", "V", "V", "V", "V", "V", "V", "Pd", "Pd", "Pd", "Pd", "Pd", "Pd", "Pd", "Pd", "Pd", "Pd", "Pd", "Pd", "Pd", "Pd", "Pd", "Pd", "Pd", "Pd", "Pd", "Pd", "Pd", "V", "V", "V", "V", "V", "V", "V", "Pd", "Pd", "Pd", "Pd", "Pd", "Pd", "Pd", "Pd", "Pd", "Pd", "Pd", "Pd", "Pd", "Pd", "Pd", "Pd", "Pd", "Pd", "Pd", "Pd", "Pd"], "cartesian_positions_angstrom": [[-2.686, 8.394, -14.052], [-5.177, 4.069, -13.898], [-9.766, 2.818, -13.861], [-9.509, 9.972, -13.814], [-7.388, 6.921, -13.896], [-2.853, 1.248, -13.807], [-12.026, 5.718, -13.324], [-9.784, 7.533, -12.907], [-5.538, 1.505, -12.666], [-12.094, 2.851, -12.738], [-9.905, 0.376, -12.662], [-7.758, 4.361, -12.68], [-5.305, 8.47, -12.71], [-3.22, 6.566, -12.288], [-7.783, 8.81, -12.278], [-12.472, 7.944, -12.177], [-2.308, 4.414, -12.044], [-5.821, 5.93, -12.229], [-7.89, 1.936, -12.045], [-9.947, 5.251, -11.874], [-1.179, 0.017, -12.105], [-4.732, 3.878, -11.45], [-3.617, 0.663, -11.487], [-9.753, 2.981, -10.955], [-8.011, 6.62, -10.977], [-9.341, 9.889, -10.875], [-10.863, 7.256, -10.502], [-11.678, 1.656, -10.725], [-2.384, 2.543, -10.534], [-4.323, 7.865, -10.596], [-6.53, 8.828, -10.131], [-7.209, 3.582, -10.078], [-2.03, 7.921, -9.967], [-2.939, 5.21, -9.723], [-9.991, 0.248, -9.893], [-5.161, 1.529, -9.823], [-11.894, 4.63, -10.505], [-5.626, 6.045, -9.797], [-3.946, 10.036, -9.554], [-9.574, 3.354, -8.493], [-7.789, 6.724, -8.474], [-7.742, -0.029, -8.434], [-11.54, 6.678, -8.317], [-5.748, 3.379, -8.251], [-1.89, 3.454, -8.285], [-11.547, 0.021, -8.078], [-3.864, 6.768, -8.075], [-3.958, 0.1, -8.041], [-7.726, 4.531, -7.574], [-9.642, 7.82, -7.49], [-9.564, 1.212, -7.509], [-5.901, 7.808, -7.463], [-3.862, 4.472, -7.451], [-11.462, 4.466, -7.519], [-5.963, 1.17, -7.447], [-1.966, 1.261, -7.421], [-1.858, 7.785, -7.402], [-7.693, 4.442, -5.104], [-9.616, 7.773, -5.104], [-9.616, 1.11, -5.104], [-3.846, 4.442, -5.104], [-5.77, 7.773, -5.104], [-5.77, 1.11, -5.104], [-11.539, 4.442, -5.104], [-1.923, 7.773, -5.104], [-1.923, 1.11, -5.104], [-5.77, 5.552, -4.318], [-7.693, 8.883, -4.318], [-7.693, 2.221, -4.318], [-1.923, 5.552, -4.318], [-3.846, 8.883, -4.318], [-3.846, 2.221, -4.318], [-9.616, 5.552, -4.318], [-11.539, 8.883, -4.318], [-11.539, 2.221, -4.318], [-5.77, 5.552, -1.963], [-7.693, 8.883, -1.963], [-7.693, 2.221, -1.963], [-1.923, 5.552, -1.963], [-3.846, 8.883, -1.963], [-3.846, 2.221, -1.963], [-9.616, 5.552, -1.963], [-11.539, 8.883, -1.963], [-11.539, 2.221, -1.963], [-3.846, 6.662, -1.178], [-5.77, 9.993, -1.178], [-5.77, 3.331, -1.178], [-11.539, 6.662, -1.178], [-1.923, 9.993, -1.178], [-1.923, 3.331, -1.178], [-7.693, 6.662, -1.178], [-9.616, 9.993, -1.178], [-9.616, 3.331, -1.178], [-3.846, 6.662, 1.178], [-5.77, 9.993, 1.178], [-5.77, 3.331, 1.178], [-11.539, 6.662, 1.178], [-1.923, 9.993, 1.178], [-1.923, 3.331, 1.178], [-7.693, 6.662, 1.178], [-9.616, 9.993, 1.178], [-9.616, 3.331, 1.178], [-1.923, 7.773, 1.963], [-1.923, 1.11, 1.963], [-3.846, 4.442, 1.963], [-9.616, 7.773, 1.963], [-9.616, 1.11, 1.963], [-11.539, 4.442, 1.963], [-5.77, 7.773, 1.963], [-5.77, 1.11, 1.963], [-7.693, 4.442, 1.963], [-1.923, 7.773, 4.318], [-1.923, 1.11, 4.318], [-3.846, 4.442, 4.318], [-9.616, 7.773, 4.318], [-9.616, 1.11, 4.318], [-11.539, 4.442, 4.318], [-5.77, 7.773, 4.318], [-5.77, 1.11, 4.318], [-7.693, 4.442, 4.318], [-11.539, 8.883, 5.104], [-11.539, 2.221, 5.104], [-1.923, 5.552, 5.104], [-7.693, 8.883, 5.104], [-7.693, 2.221, 5.104], [-9.616, 5.552, 5.104], [-3.846, 8.883, 5.104], [-3.846, 2.221, 5.104], [-5.77, 5.552, 5.104], [-7.667, 2.209, 7.462], [-9.63, 5.567, 7.448], [-11.55, 2.178, 7.442], [-3.832, 2.244, 7.469], [-7.696, 8.907, 7.472], [-5.774, 5.555, 7.483], [-3.871, 8.902, 7.466], [-1.925, 5.56, 7.464], [-11.555, 8.902, 7.481], [-9.626, 3.316, 8.131], [-7.709, 6.68, 8.236], [-9.615, 9.992, 8.282], [-3.848, 6.683, 8.248], [-1.882, 3.33, 8.253], [-5.759, 3.33, 8.275], [-11.551, 6.68, 8.238], [-3.862, 0.041, 8.278], [-1.965, 9.973, 8.311], [-9.668, 3.22, 10.444], [-7.776, 6.532, 10.583], [-9.567, 9.963, 10.65], [-3.772, 6.602, 10.621], [-1.74, 3.196, 10.607], [-5.699, 3.234, 10.66], [-3.745, 0.079, 10.646], [-11.545, 6.697, 10.583], [-2.082, 9.965, 10.703], [-9.663, 0.985, 11.273], [-3.71, 4.316, 11.297], [-5.768, 7.782, 11.202], [-7.728, 4.269, 11.292], [-11.417, 4.509, 11.446], [-9.662, 7.781, 11.507], [-5.82, 1.111, 11.64], [-1.929, 7.73, 11.599], [-1.926, 1.161, 11.797], [-7.475, 7.442, 12.822], [-10.08, 0.075, 13.524], [-9.586, 2.871, 12.897], [-4.177, 7.578, 13.068], [-6.19, 10.033, 13.154], [-10.741, 5.218, 13.736], [-1.618, 3.843, 13.168], [-6.75, 2.894, 13.346], [-3.656, 5.274, 13.463], [-8.28, 5.05, 13.562], [-11.885, 1.787, 13.564], [-10.859, 7.708, 13.655], [-1.635, 6.863, 13.985], [-4.046, 2.821, 14.208], [-5.922, 5.597, 14.263], [-3.563, 9.974, 14.356], [-7.76, 8.995, 14.627], [-8.339, 1.523, 14.546], [-8.221, 6.72, 15.342], [-10.022, 9.225, 15.279], [-10.475, 2.326, 15.388], [-3.578, 0.785, 15.493], [-12.626, 4.876, 15.454], [-3.316, 7.842, 15.48], [-5.786, 3.666, 15.616], [-8.292, 3.906, 15.737], [-5.77, 8.197, 15.697], [-6.148, 1.143, 15.729], [-1.636, 2.45, 15.771], [-3.642, 5.216, 15.824], [-12.932, 9.356, 16.053], [-10.931, 6.668, 16.025], [-6.373, 5.656, 17.041], [-3.766, 9.847, 17.109], [-4.045, 2.694, 17.084], [-1.66, 6.924, 17.106], [-8.768, 1.209, 17.119], [-10.918, 4.132, 17.09], [-8.465, 8.434, 17.222], [-8.881, 5.8, 17.771], [-4.201, 7.232, 17.714], [-6.641, 2.961, 17.762], [-1.953, 4.376, 17.77], [-4.464, 0.078, 17.704], [-11.338, 1.513, 17.772], [-10.988, 8.704, 17.839], [-9.172, 3.218, 18.65], [-4.535, 4.677, 18.664], [-6.955, 0.408, 18.754], [-2.3, 1.817, 18.716], [-6.699, 7.519, 18.746], [-2.014, 8.923, 18.755], [-11.38, 6.133, 18.775], [-7.135, 4.876, 19.584], [-2.48, 6.324, 19.605], [-4.908, 2.032, 19.569], [-11.767, 3.498, 19.586], [-4.645, 9.16, 19.573], [-9.564, 0.658, 19.604], [-9.265, 7.736, 19.634], [-4.918, 6.592, 20.436], [-11.819, 8.107, 20.471], [-2.732, 3.838, 20.529], [-9.618, 5.201, 20.458], [-0.547, 0.94, 20.429], [-7.419, 2.353, 20.441], [-7.063, 9.426, 20.534], [-7.391, 6.858, 21.367], [-2.725, 8.43, 21.331], [-5.212, 4.116, 21.309], [-12.158, 5.533, 21.363], [-3.04, 1.187, 21.282], [-9.879, 2.708, 21.318], [-9.626, 9.767, 21.342], [-7.772, 4.251, 22.27], [-3.229, 5.867, 22.309], [-5.677, 1.472, 22.198], [-0.936, 2.932, 22.201], [-5.251, 8.43, 22.308], [-12.252, 10.099, 22.173], [-10.058, 7.129, 22.199], [-5.771, 5.913, 23.378], [-12.626, 7.489, 23.218], [-3.467, 3.124, 23.078], [-10.346, 4.615, 23.155], [-1.336, 0.404, 23.158], [-8.186, 1.703, 23.147], [-7.87, 8.782, 23.122]]}}, {"contact_face": "(110)", "contact_strains_percent": [-0.7, -1.8], "area_angstrom2": 102.5, "formula": "Pd88Si112V25", "electron_barrier_eV": 0.46, "hole_barrier_eV": 0.66, "interface_energy_J_per_m2": -0.63, "rough_electron_barriers_at_the_semiconductors_upper_and_lower_faces_from_the_field_in_its_middle_eV": [0.59, 0.33], "depth_of_the_deepest_atom_whose_bonding_differs_from_the_bulks_angstrom": 4.0, "k_mesh": [4, 2, 1], "largest_force_eV_per_angstrom": 0.109, "relaxation_settled": true, "thickest_mixed_layer_angstrom": 3.6, "contact_atoms": 113, "contact_atoms_over_3.6_angstrom_from_the_semiconductors": 49, "structure_from_the_learned_potential": {"lattice_angstrom": [[-7.693, 0.0, 0.0], [3.846, -13.324, 0.0], [5.435, -5.227, 36.454]], "species": ["Pd", "Pd", "Pd", "Pd", "Pd", "Pd", "Pd", "Pd", "Pd", "Pd", "V", "V", "V", "V", "V", "Pd", "Pd", "Pd", "Pd", "Si", "Pd", "Si", "Si", "Si", "Si", "Si", "Si", "Pd", "Si", "Pd", "Pd", "Pd", "Pd", "Pd", "Pd", "Pd", "Pd", "Pd", "Pd", "Pd", "Si", "Si", "Si", "Si", "Si", "Si", "Si", "Si", "Si", "Si", "Si", "Si", "Si", "Si", "Si", "Si", "Si", "Si", "Si", "Si", "Si", "Si", "Si", "Si", "Si", "Si", "Si", "Si", "Si", "Si", "Si", "Si", "Si", "Si", "Si", "Si", "Si", "Si", "Si", "Si", "Si", "Si", "Si", "Si", "Si", "Si", "Si", "Si", "Si", "Si", "Si", "Si", "Si", "Si", "Si", "Si", "Si", "Si", "Si", "Si", "Si", "Si", "Si", "Si", "Si", "Si", "Si", "Si", "Si", "Si", "Si", "Si", "Si", "Si", "Si", "Si", "Si", "Si", "Si", "Si", "Si", "Si", "Si", "Si", "Si", "Si", "Si", "Si", "Si", "Si", "Si", "Si", "Si", "Si", "Si", "Si", "Pd", "Pd", "Pd", "Pd", "Pd", "Si", "Pd", "Pd", "Si", "Pd", "Pd", "Pd", "Pd", "Si", "Si", "Si", "Si", "Si", "Si", "Pd", "Pd", "Pd", "Pd", "Pd", "V", "V", "V", "V", "V", "Pd", "Pd", "Pd", "Pd", "Pd", "Pd", "Pd", "Pd", "Pd", "Pd", "V", "V", "V", "V", "V", "Pd", "Pd", "Pd", "Pd", "Pd", "Pd", "Pd", "Pd", "Pd", "Pd", "Pd", "Pd", "Pd", "Pd", "Pd", "V", "V", "V", "V", "V", "Pd", "Pd", "Pd", "Pd", "Pd", "Pd", "Pd", "Pd", "Pd", "Pd", "Pd", "Pd", "Pd", "Pd", "Pd", "V", "V", "V", "V", "V", "Pd", "Pd", "Pd", "Pd", "Pd"], "cartesian_positions_angstrom": [[-1.621, -3.875, -14.007], [-5.375, -6.466, -13.979], [-1.593, -9.137, -14.064], [2.255, -11.828, -14.056], [-1.618, -11.831, -13.98], [-5.402, -3.867, -14.001], [-5.408, -1.169, -14.014], [-5.429, -9.14, -14.037], [-1.616, -1.163, -14.005], [-1.626, -6.484, -13.992], [0.31, -5.126, -12.878], [0.333, -10.428, -12.841], [-3.509, -2.73, -12.803], [-3.512, -7.753, -12.892], [-3.314, -13.232, -12.233], [0.331, -2.568, -12.691], [0.394, -7.759, -12.545], [-3.533, -10.36, -12.492], [0.337, -13.206, -12.3], [-3.511, -5.178, -12.379], [-1.594, -3.857, -11.056], [2.388, -11.896, -11.717], [-1.507, -11.496, -11.576], [-1.47, -9.007, -11.593], [-5.393, -1.622, -11.616], [-1.578, -1.496, -11.619], [2.2, -9.133, -11.472], [-5.548, -3.989, -10.996], [0.46, -5.959, -10.627], [-4.922, -6.694, -10.896], [0.785, -10.956, -10.241], [-7.274, -1.792, -9.971], [-1.345, -13.204, -9.967], [-3.357, -8.783, -10.085], [-3.475, -11.519, -9.971], [-3.578, -2.175, -9.964], [0.404, -8.296, -9.856], [-1.87, -6.62, -11.06], [2.028, -13.35, -9.774], [0.07, -4.422, -8.832], [-5.568, -3.285, -8.522], [-3.877, -6.692, -8.6], [-2.12, -9.97, -8.284], [1.836, -9.963, -8.274], [-2.018, -3.321, -8.429], [-3.723, -13.352, -8.26], [-0.006, -6.712, -8.097], [0.133, -13.314, -8.112], [-1.863, -12.178, -7.491], [-0.138, -8.987, -7.458], [-5.689, -5.552, -7.493], [-3.978, -8.791, -7.471], [-3.835, -2.198, -7.408], [-0.028, -2.265, -7.472], [-2.037, -5.568, -7.53], [2.037, -12.154, -7.446], [0.0, -2.221, -5.104], [1.923, -12.214, -5.104], [0.0, -8.883, -5.104], [-3.846, -2.221, -5.104], [-1.923, -12.214, -5.104], [-3.846, -8.883, -5.104], [-5.77, -5.552, -5.104], [-1.923, -5.552, -5.104], [-5.77, -1.11, -4.318], [-3.846, -11.104, -4.318], [1.923, -7.773, -4.318], [-1.923, -1.11, -4.318], [0.0, -11.104, -4.318], [-1.923, -7.773, -4.318], [-3.846, -4.442, -4.318], [0.0, -4.442, -4.318], [-5.77, -1.11, -1.963], [-3.846, -11.104, -1.963], [1.923, -7.773, -1.963], [-1.923, -1.11, -1.963], [0.0, -11.104, -1.963], [-1.923, -7.773, -1.963], [-3.846, -4.442, -1.963], [0.0, -4.442, -1.963], [-3.846, 0.0, -1.178], [-1.923, -9.993, -1.178], [-3.846, -6.662, -1.178], [0.0, 0.0, -1.178], [1.923, -9.993, -1.178], [0.0, -6.662, -1.178], [-1.923, -3.331, -1.178], [-5.77, -3.331, -1.178], [-3.846, 0.0, 1.178], [-1.923, -9.993, 1.178], [-3.846, -6.662, 1.178], [0.0, 0.0, 1.178], [1.923, -9.993, 1.178], [0.0, -6.662, 1.178], [-1.923, -3.331, 1.178], [-5.77, -3.331, 1.178], [1.923, -12.214, 1.963], [0.0, -8.883, 1.963], [-1.923, -5.552, 1.963], [-1.923, -12.214, 1.963], [-3.846, -8.883, 1.963], [-5.77, -5.552, 1.963], [0.0, -2.221, 1.963], [-3.846, -2.221, 1.963], [1.923, -12.214, 4.318], [0.0, -8.883, 4.318], [-1.923, -5.552, 4.318], [-1.923, -12.214, 4.318], [-3.846, -8.883, 4.318], [-5.77, -5.552, 4.318], [0.0, -2.221, 4.318], [-3.846, -2.221, 4.318], [-3.846, -11.104, 5.104], [1.923, -7.773, 5.104], [0.0, -4.442, 5.104], [0.0, -11.104, 5.104], [-1.923, -7.773, 5.104], [-3.846, -4.442, 5.104], [-5.77, -1.11, 5.104], [-1.923, -1.11, 5.104], [-3.846, -4.437, 7.427], [-0.019, -4.436, 7.427], [-3.846, -11.152, 7.424], [-0.02, -11.159, 7.427], [1.912, -7.793, 7.45], [-1.932, -1.023, 7.515], [-1.936, -7.834, 7.559], [-5.775, -1.04, 7.698], [1.909, -10.032, 8.056], [-1.932, -3.283, 8.133], [-5.777, -3.358, 8.225], [-1.928, -10.093, 8.251], [-0.007, -6.686, 8.27], [-3.863, -6.69, 8.27], [0.034, -13.241, 8.523], [3.799, -13.239, 8.521], [0.52, -4.959, 9.902], [-4.355, -4.959, 9.904], [1.935, -7.462, 10.105], [-1.915, -6.572, 10.136], [-1.915, -0.839, 10.168], [1.925, -10.074, 10.359], [-5.76, -2.491, 10.467], [-1.921, -3.714, 10.41], [-1.919, -10.813, 10.515], [0.225, -11.989, 10.787], [-4.07, -11.984, 10.791], [-0.109, -9.155, 11.264], [-3.736, -9.159, 11.273], [0.067, -0.99, 11.611], [-3.914, -0.992, 11.608], [0.045, -6.691, 11.603], [-3.884, -6.69, 11.606], [0.045, -3.554, 11.792], [-3.885, -3.561, 11.796], [-1.924, -12.96, 12.366], [-5.77, -5.073, 12.479], [-1.925, -2.28, 12.692], [1.92, -10.512, 12.695], [-1.922, -7.707, 12.721], [-1.921, -5.095, 12.848], [1.923, -7.911, 12.897], [-1.921, -10.398, 12.948], [1.923, -12.999, 12.964], [-5.771, -2.281, 13.059], [-0.048, -11.74, 14.112], [-3.801, -11.74, 14.113], [0.05, -6.392, 14.09], [-3.897, -6.393, 14.09], [0.014, -1.029, 14.153], [-3.862, -1.031, 14.154], [-3.84, -9.084, 14.146], [-0.007, -9.084, 14.147], [-0.001, -3.732, 14.176], [-3.847, -3.732, 14.176], [-5.769, -5.071, 15.56], [-1.921, -2.395, 15.554], [1.925, -10.394, 15.53], [-1.922, -7.726, 15.5], [-1.921, -13.039, 15.567], [-1.923, -5.089, 15.504], [-5.77, -2.401, 15.595], [-1.923, -10.399, 15.586], [1.924, -7.722, 15.527], [1.923, -13.038, 15.533], [-0.025, -3.736, 16.928], [-3.829, -1.064, 16.918], [0.009, -9.057, 16.913], [-3.843, -6.396, 16.896], [-3.86, -11.723, 16.916], [-0.005, -6.397, 16.896], [-3.823, -3.737, 16.924], [0.014, -11.723, 16.916], [-3.857, -9.057, 16.913], [-0.018, -1.064, 16.915], [1.926, -7.725, 18.281], [-1.921, -5.074, 18.346], [1.925, -13.062, 18.283], [-1.92, -10.39, 18.281], [-5.77, -2.407, 18.295], [-1.923, -7.722, 18.283], [-5.771, -5.068, 18.277], [-1.921, -13.056, 18.268], [1.925, -10.386, 18.307], [-1.922, -2.395, 18.312], [0.003, -6.397, 19.668], [-3.852, -3.738, 19.663], [-0.007, -11.725, 19.667], [-3.838, -9.057, 19.671], [0.015, -1.067, 19.652], [-0.004, -9.056, 19.674], [-3.85, -6.394, 19.672], [-3.862, -1.068, 19.665], [-3.837, -11.727, 19.666], [0.0, -3.739, 19.684], [1.926, -10.397, 21.025], [-1.924, -7.715, 21.034], [-1.925, -2.418, 21.017], [-1.909, -13.042, 21.039], [-5.778, -5.067, 21.057], [-1.919, -10.404, 21.027], [1.929, -7.723, 21.029], [-5.778, -2.41, 21.036], [1.922, -13.053, 20.997], [-1.919, -5.074, 21.066]]}, "structure_relaxed_in_r2scan": {"lattice_angstrom": [[-7.693, 0.0, 0.0], [3.846, -13.324, 0.0], [5.438, -5.205, 36.405]], "species": ["Pd", "Pd", "Pd", "Pd", "Pd", "Pd", "Pd", "Pd", "Pd", "Pd", "V", "V", "V", "V", "V", "Pd", "Pd", "Pd", "Pd", "Si", "Pd", "Si", "Si", "Si", "Si", "Si", "Si", "Pd", "Si", "Pd", "Pd", "Pd", "Pd", "Pd", "Pd", "Pd", "Pd", "Pd", "Pd", "Pd", "Si", "Si", "Si", "Si", "Si", "Si", "Si", "Si", "Si", "Si", "Si", "Si", "Si", "Si", "Si", "Si", "Si", "Si", "Si", "Si", "Si", "Si", "Si", "Si", "Si", "Si", "Si", "Si", "Si", "Si", "Si", "Si", "Si", "Si", "Si", "Si", "Si", "Si", "Si", "Si", "Si", "Si", "Si", "Si", "Si", "Si", "Si", "Si", "Si", "Si", "Si", "Si", "Si", "Si", "Si", "Si", "Si", "Si", "Si", "Si", "Si", "Si", "Si", "Si", "Si", "Si", "Si", "Si", "Si", "Si", "Si", "Si", "Si", "Si", "Si", "Si", "Si", "Si", "Si", "Si", "Si", "Si", "Si", "Si", "Si", "Si", "Si", "Si", "Si", "Si", "Si", "Si", "Si", "Si", "Si", "Si", "Pd", "Pd", "Pd", "Pd", "Pd", "Si", "Pd", "Pd", "Si", "Pd", "Pd", "Pd", "Pd", "Si", "Si", "Si", "Si", "Si", "Si", "Pd", "Pd", "Pd", "Pd", "Pd", "V", "V", "V", "V", "V", "Pd", "Pd", "Pd", "Pd", "Pd", "Pd", "Pd", "Pd", "Pd", "Pd", "V", "V", "V", "V", "V", "Pd", "Pd", "Pd", "Pd", "Pd", "Pd", "Pd", "Pd", "Pd", "Pd", "Pd", "Pd", "Pd", "Pd", "Pd", "V", "V", "V", "V", "V", "Pd", "Pd", "Pd", "Pd", "Pd", "Pd", "Pd", "Pd", "Pd", "Pd", "Pd", "Pd", "Pd", "Pd", "Pd", "V", "V", "V", "V", "V", "Pd", "Pd", "Pd", "Pd", "Pd"], "cartesian_positions_angstrom": [[-1.635, -3.891, -13.99], [-5.331, -6.467, -13.927], [-1.59, -9.147, -14.034], [2.246, -11.844, -14.025], [-1.623, -11.854, -13.959], [-5.386, -3.879, -13.974], [-5.388, -1.19, -13.985], [-5.448, -9.146, -14.008], [-1.647, -1.18, -13.982], [-1.667, -6.49, -13.966], [0.31, -5.169, -12.812], [0.307, -10.442, -12.836], [-3.505, -2.717, -12.773], [-3.518, -7.826, -12.845], [-3.328, -13.261, -12.182], [0.32, -2.572, -12.711], [0.382, -7.76, -12.512], [-3.529, -10.4, -12.487], [0.318, -13.207, -12.253], [-3.505, -5.148, -12.379], [-1.55, -3.863, -11.062], [2.381, -11.924, -11.702], [-1.524, -11.539, -11.561], [-1.467, -9.009, -11.56], [-5.411, -1.6, -11.588], [-1.564, -1.497, -11.602], [2.196, -9.12, -11.468], [-5.556, -3.958, -10.993], [0.461, -5.945, -10.561], [-4.892, -6.656, -10.902], [0.836, -10.917, -10.243], [-7.267, -1.81, -9.949], [-1.337, -13.195, -9.889], [-3.35, -8.779, -10.062], [-3.497, -11.528, -9.96], [-3.552, -2.194, -10.006], [0.37, -8.296, -9.826], [-1.889, -6.61, -11.109], [2.035, -13.357, -9.721], [0.041, -4.388, -8.762], [-5.566, -3.299, -8.546], [-3.916, -6.667, -8.616], [-2.143, -9.985, -8.258], [1.821, -9.963, -8.218], [-2.055, -3.328, -8.418], [-3.717, -13.353, -8.247], [-0.021, -6.681, -8.06], [0.145, -13.316, -8.06], [-1.866, -12.178, -7.488], [-0.175, -8.967, -7.465], [-5.692, -5.539, -7.474], [-3.994, -8.776, -7.479], [-3.865, -2.199, -7.421], [-0.065, -2.238, -7.475], [-2.075, -5.573, -7.526], [2.042, -12.143, -7.442], [0.0, -2.221, -5.104], [1.923, -12.214, -5.104], [0.0, -8.883, -5.104], [-3.846, -2.221, -5.104], [-1.923, -12.214, -5.104], [-3.846, -8.883, -5.104], [-5.77, -5.552, -5.104], [-1.923, -5.552, -5.104], [-5.77, -1.11, -4.318], [-3.846, -11.104, -4.318], [1.923, -7.773, -4.318], [-1.923, -1.11, -4.318], [0.0, -11.104, -4.318], [-1.923, -7.773, -4.318], [-3.846, -4.442, -4.318], [0.0, -4.442, -4.318], [-5.77, -1.11, -1.963], [-3.846, -11.104, -1.963], [1.923, -7.773, -1.963], [-1.923, -1.11, -1.963], [0.0, -11.104, -1.963], [-1.923, -7.773, -1.963], [-3.846, -4.442, -1.963], [0.0, -4.442, -1.963], [-3.846, 0.0, -1.178], [-1.923, -9.993, -1.178], [-3.846, -6.662, -1.178], [0.0, 0.0, -1.178], [1.923, -9.993, -1.178], [0.0, -6.662, -1.178], [-1.923, -3.331, -1.178], [-5.77, -3.331, -1.178], [-3.846, 0.0, 1.178], [-1.923, -9.993, 1.178], [-3.846, -6.662, 1.178], [0.0, 0.0, 1.178], [1.923, -9.993, 1.178], [0.0, -6.662, 1.178], [-1.923, -3.331, 1.178], [-5.77, -3.331, 1.178], [1.923, -12.214, 1.963], [0.0, -8.883, 1.963], [-1.923, -5.552, 1.963], [-1.923, -12.214, 1.963], [-3.846, -8.883, 1.963], [-5.77, -5.552, 1.963], [0.0, -2.221, 1.963], [-3.846, -2.221, 1.963], [1.923, -12.214, 4.318], [0.0, -8.883, 4.318], [-1.923, -5.552, 4.318], [-1.923, -12.214, 4.318], [-3.846, -8.883, 4.318], [-5.77, -5.552, 4.318], [0.0, -2.221, 4.318], [-3.846, -2.221, 4.318], [-3.846, -11.104, 5.104], [1.923, -7.773, 5.104], [0.0, -4.442, 5.104], [0.0, -11.104, 5.104], [-1.923, -7.773, 5.104], [-3.846, -4.442, 5.104], [-5.77, -1.11, 5.104], [-1.923, -1.11, 5.104], [-3.833, -4.469, 7.42], [-0.022, -4.468, 7.42], [-3.841, -11.174, 7.426], [-0.012, -11.175, 7.426], [1.916, -7.806, 7.445], [-1.926, -1.046, 7.534], [-1.929, -7.846, 7.566], [-5.774, -1.072, 7.749], [1.919, -10.045, 8.051], [-1.928, -3.315, 8.103], [-5.773, -3.423, 8.206], [-1.926, -10.099, 8.248], [0.005, -6.7, 8.253], [-3.865, -6.703, 8.253], [0.045, -13.251, 8.536], [3.796, -13.249, 8.538], [0.491, -4.96, 9.906], [-4.328, -4.962, 9.908], [1.929, -7.448, 10.098], [-1.915, -6.547, 10.159], [-1.923, -0.807, 10.231], [1.926, -10.089, 10.357], [-5.762, -2.472, 10.404], [-1.92, -3.658, 10.408], [-1.926, -10.762, 10.531], [0.203, -11.979, 10.801], [-4.05, -11.98, 10.803], [-0.098, -9.163, 11.262], [-3.749, -9.164, 11.27], [0.086, -0.966, 11.635], [-3.933, -0.966, 11.631], [0.05, -6.729, 11.601], [-3.888, -6.729, 11.602], [0.062, -3.509, 11.777], [-3.903, -3.513, 11.779], [-1.922, -12.967, 12.429], [-5.77, -5.051, 12.465], [-1.924, -2.252, 12.702], [1.923, -10.514, 12.708], [-1.921, -7.735, 12.722], [-1.921, -5.054, 12.834], [1.921, -7.903, 12.878], [-1.919, -10.396, 12.932], [1.924, -12.963, 12.953], [-5.769, -2.276, 13.061], [-0.037, -11.72, 14.122], [-3.807, -11.72, 14.121], [0.028, -6.375, 14.072], [-3.874, -6.376, 14.071], [0.024, -1.006, 14.157], [-3.87, -1.005, 14.157], [-3.839, -9.075, 14.145], [-0.005, -9.074, 14.146], [0.001, -3.715, 14.163], [-3.848, -3.714, 14.162], [-5.768, -5.052, 15.56], [-1.922, -2.38, 15.596], [1.925, -10.375, 15.527], [-1.923, -7.717, 15.514], [-1.922, -13.016, 15.582], [-1.923, -5.079, 15.491], [-5.77, -2.392, 15.603], [-1.923, -10.377, 15.589], [1.923, -7.698, 15.505], [1.924, -13.035, 15.543], [-0.03, -3.726, 16.913], [-3.83, -1.054, 16.912], [0.023, -9.043, 16.899], [-3.847, -6.384, 16.871], [-3.858, -11.708, 16.908], [-0.0, -6.384, 16.872], [-3.817, -3.726, 16.908], [0.013, -11.707, 16.909], [-3.866, -9.044, 16.899], [-0.013, -1.054, 16.909], [1.925, -7.72, 18.271], [-1.925, -5.066, 18.333], [1.923, -13.04, 18.29], [-1.922, -10.374, 18.282], [-5.774, -2.397, 18.284], [-1.922, -7.712, 18.252], [-5.771, -5.059, 18.263], [-1.92, -13.045, 18.256], [1.924, -10.381, 18.311], [-1.922, -2.38, 18.302], [-0.003, -6.388, 19.649], [-3.839, -3.731, 19.65], [-0.012, -11.714, 19.666], [-3.824, -9.049, 19.656], [0.025, -1.062, 19.642], [-0.016, -9.045, 19.659], [-3.842, -6.387, 19.651], [-3.872, -1.064, 19.656], [-3.831, -11.716, 19.665], [-0.01, -3.734, 19.67], [1.924, -10.377, 20.946], [-1.923, -7.707, 21.027], [-1.923, -2.405, 20.992], [-1.914, -13.032, 21.007], [-5.778, -5.061, 21.001], [-1.912, -10.399, 21.026], [1.93, -7.713, 20.989], [-5.778, -2.413, 21.012], [1.918, -13.065, 20.973], [-1.924, -5.081, 21.048]]}}, {"contact_face": "(101)", "contact_strains_percent": [5.8, -6.2], "area_angstrom2": 115.3, "formula": "Pd88Si144V21", "electron_barrier_eV": 0.55, "hole_barrier_eV": 0.57, "interface_energy_J_per_m2": -0.94, "rough_electron_barriers_at_the_semiconductors_upper_and_lower_faces_from_the_field_in_its_middle_eV": [0.69, 0.41], "depth_of_the_deepest_atom_whose_bonding_differs_from_the_bulks_angstrom": 3.9, "k_mesh": [4, 2, 1], "largest_force_eV_per_angstrom": 0.076, "relaxation_settled": true, "thickest_mixed_layer_angstrom": 4.1, "contact_atoms": 109, "contact_atoms_over_3.6_angstrom_from_the_semiconductors": 42, "structure_from_the_learned_potential": {"lattice_angstrom": [[-1.923, 9.993, 0.0], [-11.539, 0.0, 0.0], [4.502, -2.23, 38.019]], "species": ["V", "V", "V", "V", "V", "V", "V", "Si", "Pd", "Pd", "Pd", "Pd", "Pd", "Pd", "Pd", "Si", "Pd", "Pd", "Pd", "Pd", "Si", "Si", "Si", "Si", "Si", "Pd", "Pd", "Si", "Si", "Pd", "Pd", "Pd", "Pd", "Pd", "Pd", "Pd", "Pd", "Pd", "Pd", "Si", "Si", "Si", "Si", "Si", "Si", "Si", "Si", "Si", "Si", "Si", "Si", "Si", "Si", "Si", "Si", "Si", "Si", "Si", "Si", "Si", "Si", "Si", "Si", "Si", "Si", "Si", "Si", "Si", "Si", "Si", "Si", "Si", "Si", "Si", "Si", "Si", "Si", "Si", "Si", "Si", "Si", "Si", "Si", "Si", "Si", "Si", "Si", "Si", "Si", "Si", "Si", "Si", "Si", "Si", "Si", "Si", "Si", "Si", "Si", "Si", "Si", "Si", "Si", "Si", "Si", "Si", "Si", "Si", "Si", "Si", "Si", "Si", "Si", "Si", "Si", "Si", "Si", "Si", "Si", "Si", "Si", "Si", "Si", "Si", "Si", "Si", "Si", "Si", "Si", "Si", "Si", "Si", "Si", "Si", "Si", "Si", "Si", "Si", "Si", "Si", "Si", "Si", "Si", "Si", "Si", "Si", "Si", "Si", "Si", "Si", "Si", "Si", "Si", "Si", "Si", "Si", "Si", "Si", "Si", "Si", "Si", "Si", "Si", "Si", "Si", "Pd", "Pd", "Pd", "Pd", "Pd", "Pd", "Pd", "Si", "Pd", "Si", "Pd", "Pd", "Si", "Si", "Si", "Si", "Si", "Si", "Si", "Pd", "Pd", "Pd", "Pd", "Pd", "Pd", "Pd", "Pd", "Pd", "Pd", "Pd", "Pd", "Pd", "V", "V", "V", "V", "V", "V", "V", "Pd", "Pd", "Pd", "Pd", "Pd", "Pd", "Pd", "Pd", "Pd", "Pd", "Pd", "Pd", "Pd", "Pd", "Pd", "Pd", "Pd", "Pd", "Pd", "Pd", "Pd", "V", "V", "V", "V", "V", "V", "V", "Pd", "Pd", "Pd", "Pd", "Pd", "Pd", "Pd", "Pd", "Pd", "Pd", "Pd", "Pd", "Pd", "Pd", "Pd", "Pd", "Pd", "Pd", "Pd", "Pd", "Pd"], "cartesian_positions_angstrom": [[-5.776, 8.867, -17.17], [-1.426, 2.976, -17.172], [-10.418, 7.455, -17.174], [-8.378, 4.367, -17.131], [-6.14, 1.629, -17.14], [-10.784, 0.236, -17.056], [-3.755, 5.91, -16.941], [-1.152, 5.713, -16.365], [-3.344, 8.432, -16.08], [-3.721, 1.311, -16.067], [-7.979, 6.71, -15.904], [-10.233, 2.777, -15.951], [-8.136, 0.087, -15.922], [-6.038, 3.993, -15.846], [-2.891, 4.078, -15.379], [-5.625, 7.204, -15.395], [-10.464, 5.725, -15.216], [-12.093, 8.325, -15.136], [-0.985, 1.301, -15.116], [-7.229, 9.27, -14.998], [-12.06, 3.721, -14.835], [-9.496, 8.07, -14.718], [-5.979, 1.562, -14.68], [-8.308, 4.642, -14.633], [-10.014, 0.808, -14.544], [-4.264, 5.985, -13.96], [-8.155, 2.324, -14.006], [-2.576, 7.714, -13.951], [-3.18, 1.275, -13.794], [-4.628, 8.944, -13.658], [-1.355, 5.756, -13.637], [-4.712, 3.15, -13.427], [-6.805, 7.117, -13.158], [-10.38, 3.95, -13.082], [-9.223, 9.844, -13.094], [-13.353, 9.773, -12.936], [-1.767, 3.032, -12.919], [-10.746, 7.26, -12.862], [-7.636, 4.524, -12.288], [-5.478, 5.524, -11.827], [-7.718, 2.106, -11.566], [-7.657, 8.854, -11.563], [-11.587, 2.19, -11.416], [-3.876, 8.869, -11.389], [-3.8, 2.182, -11.378], [-1.971, 5.531, -11.369], [-9.752, 5.594, -11.347], [-11.589, 8.914, -11.346], [-5.792, 3.316, -10.77], [-7.718, 6.627, -10.758], [-9.621, 3.25, -10.668], [-5.803, 9.96, -10.614], [-3.855, 6.663, -10.577], [-9.613, 9.934, -10.603], [-11.673, 6.678, -10.507], [-1.999, 10.011, -10.5], [-1.945, 3.349, -10.463], [-7.639, 6.639, -8.347], [-5.777, 3.35, -8.348], [-9.611, 3.336, -8.286], [-5.783, 9.99, -8.253], [-3.848, 6.657, -8.23], [-9.582, 10.002, -8.241], [-11.512, 6.686, -8.181], [-13.452, 9.996, -8.169], [-1.922, 3.331, -8.143], [-7.681, 4.44, -7.495], [-9.551, 7.77, -7.482], [-5.755, 1.146, -7.475], [-5.769, 7.771, -7.466], [-9.589, 1.122, -7.465], [-3.875, 4.439, -7.458], [-11.516, 4.448, -7.453], [-1.922, 7.764, -7.442], [-1.939, 1.096, -7.443], [-7.693, 4.442, -5.104], [-9.616, 7.773, -5.104], [-9.616, 1.11, -5.104], [-3.846, 4.442, -5.104], [-5.77, 7.773, -5.104], [-5.77, 1.11, -5.104], [-11.539, 4.442, -5.104], [-1.923, 7.773, -5.104], [-1.923, 1.11, -5.104], [-5.77, 5.552, -4.318], [-7.693, 8.883, -4.318], [-7.693, 2.221, -4.318], [-1.923, 5.552, -4.318], [-3.846, 8.883, -4.318], [-3.846, 2.221, -4.318], [-9.616, 5.552, -4.318], [-11.539, 8.883, -4.318], [-11.539, 2.221, -4.318], [-5.77, 5.552, -1.963], [-7.693, 8.883, -1.963], [-7.693, 2.221, -1.963], [-1.923, 5.552, -1.963], [-3.846, 8.883, -1.963], [-3.846, 2.221, -1.963], [-9.616, 5.552, -1.963], [-11.539, 8.883, -1.963], [-11.539, 2.221, -1.963], [-3.846, 6.662, -1.178], [-5.77, 9.993, -1.178], [-5.77, 3.331, -1.178], [-11.539, 6.662, -1.178], [-1.923, 9.993, -1.178], [-1.923, 3.331, -1.178], [-7.693, 6.662, -1.178], [-9.616, 9.993, -1.178], [-9.616, 3.331, -1.178], [-3.846, 6.662, 1.178], [-5.77, 9.993, 1.178], [-5.77, 3.331, 1.178], [-11.539, 6.662, 1.178], [-1.923, 9.993, 1.178], [-1.923, 3.331, 1.178], [-7.693, 6.662, 1.178], [-9.616, 9.993, 1.178], [-9.616, 3.331, 1.178], [-1.923, 7.773, 1.963], [-1.923, 1.11, 1.963], [-3.846, 4.442, 1.963], [-9.616, 7.773, 1.963], [-9.616, 1.11, 1.963], [-11.539, 4.442, 1.963], [-5.77, 7.773, 1.963], [-5.77, 1.11, 1.963], [-7.693, 4.442, 1.963], [-1.923, 7.773, 4.318], [-1.923, 1.11, 4.318], [-3.846, 4.442, 4.318], [-9.616, 7.773, 4.318], [-9.616, 1.11, 4.318], [-11.539, 4.442, 4.318], [-5.77, 7.773, 4.318], [-5.77, 1.11, 4.318], [-7.693, 4.442, 4.318], [-11.539, 8.883, 5.104], [-11.539, 2.221, 5.104], [-1.923, 5.552, 5.104], [-7.693, 8.883, 5.104], [-7.693, 2.221, 5.104], [-9.616, 5.552, 5.104], [-3.846, 8.883, 5.104], [-3.846, 2.221, 5.104], [-5.77, 5.552, 5.104], [-7.684, 8.859, 7.41], [-1.864, 5.481, 7.428], [-5.74, 5.577, 7.424], [-3.882, 8.916, 7.482], [-3.839, 2.142, 7.479], [-11.493, 2.226, 7.489], [-7.744, 2.239, 7.501], [-11.511, 8.91, 7.516], [-9.595, 5.536, 7.531], [-3.802, 6.677, 8.154], [-5.772, 3.361, 8.143], [-1.948, 3.286, 8.284], [-11.52, 6.69, 8.27], [-1.944, 9.972, 8.281], [-7.638, 6.673, 8.248], [-9.535, 9.997, 8.264], [-5.85, 9.909, 8.413], [-9.642, 3.358, 8.472], [-2.018, 6.328, 9.747], [-4.977, 1.916, 9.908], [-0.628, 1.706, 9.953], [-7.378, 3.613, 9.989], [-4.765, 5.497, 10.048], [-10.683, 6.067, 10.441], [-12.739, 9.155, 10.434], [-8.543, 10.026, 10.461], [-2.549, 3.616, 10.575], [-6.772, 6.836, 10.5], [-6.234, 9.342, 10.774], [-10.01, 3.333, 10.884], [-2.708, 1.14, 10.998], [-8.536, 5.284, 11.588], [-3.676, 6.9, 11.576], [-12.096, 4.372, 11.626], [-10.931, 8.1, 11.674], [-10.808, 1.16, 11.802], [-6.522, 2.324, 11.791], [-8.516, 7.94, 11.853], [-8.44, 0.576, 12.024], [-3.517, 9.281, 12.066], [-6.171, 4.826, 12.266], [-1.333, 6.645, 12.31], [-4.15, 2.393, 12.45], [-1.251, 2.121, 12.9], [-5.637, 7.597, 12.9], [-3.371, 4.968, 13.038], [-8.282, 3.306, 13.106], [-5.883, 0.394, 13.087], [-10.221, 6.172, 13.145], [-12.448, 9.187, 13.226], [-3.371, 0.283, 13.9], [-12.5, 4.591, 14.101], [-7.75, 5.932, 14.113], [-3.111, 7.443, 14.157], [-10.249, 1.722, 14.169], [-9.992, 8.792, 14.181], [-5.703, 3.089, 14.292], [-3.099, 2.831, 14.875], [-5.317, 5.652, 14.838], [-10.048, 4.195, 14.9], [-7.535, 8.369, 14.779], [-12.136, 7.087, 14.921], [-7.778, 1.322, 14.863], [-2.895, 10.008, 14.787], [-2.771, 5.417, 15.763], [-4.971, 8.299, 15.651], [-9.593, 6.774, 15.79], [-5.175, 1.015, 15.704], [-11.845, 9.691, 15.803], [-7.492, 3.977, 15.783], [-12.095, 2.552, 15.701], [-4.86, 3.719, 16.682], [-7.002, 6.57, 16.699], [-11.746, 5.134, 16.7], [-9.226, 9.392, 16.663], [-2.396, 8.02, 16.638], [-9.52, 2.281, 16.708], [-2.632, 0.871, 16.685], [-7.054, 1.951, 17.512], [-9.265, 4.811, 17.553], [-2.37, 3.403, 17.495], [-11.428, 7.637, 17.547], [-4.567, 6.251, 17.518], [-11.72, 0.557, 17.519], [-6.759, 9.087, 17.497], [-4.621, 1.631, 18.352], [-6.771, 4.49, 18.404], [-11.486, 3.054, 18.379], [-8.947, 7.345, 18.416], [-2.103, 5.92, 18.416], [-9.244, 0.214, 18.4], [-4.318, 8.722, 18.348], [-4.169, 4.199, 19.351], [-6.377, 7.117, 19.339], [-11.018, 5.646, 19.288], [-8.564, 9.951, 19.3], [-13.275, 8.593, 19.242], [-8.924, 2.837, 19.335], [-2.039, 1.406, 19.326], [-6.368, 2.54, 20.23], [-8.458, 5.421, 20.269], [-1.6, 3.947, 20.285], [-10.704, 8.266, 20.218], [-3.803, 6.794, 20.284], [-11.039, 1.162, 20.236], [-6.017, 9.678, 20.15]]}, "structure_relaxed_in_r2scan": {"lattice_angstrom": [[-1.923, 9.993, 0.0], [-11.539, 0.0, 0.0], [4.51, -2.206, 37.97]], "species": ["V", "V", "V", "V", "V", "V", "V", "Si", "Pd", "Pd", "Pd", "Pd", "Pd", "Pd", "Pd", "Si", "Pd", "Pd", "Pd", "Pd", "Si", "Si", "Si", "Si", "Si", "Pd", "Pd", "Si", "Si", "Pd", "Pd", "Pd", "Pd", "Pd", "Pd", "Pd", "Pd", "Pd", "Pd", "Si", "Si", "Si", "Si", "Si", "Si", "Si", "Si", "Si", "Si", "Si", "Si", "Si", "Si", "Si", "Si", "Si", "Si", "Si", "Si", "Si", "Si", "Si", "Si", "Si", "Si", "Si", "Si", "Si", "Si", "Si", "Si", "Si", "Si", "Si", "Si", "Si", "Si", "Si", "Si", "Si", "Si", "Si", "Si", "Si", "Si", "Si", "Si", "Si", "Si", "Si", "Si", "Si", "Si", "Si", "Si", "Si", "Si", "Si", "Si", "Si", "Si", "Si", "Si", "Si", "Si", "Si", "Si", "Si", "Si", "Si", "Si", "Si", "Si", "Si", "Si", "Si", "Si", "Si", "Si", "Si", "Si", "Si", "Si", "Si", "Si", "Si", "Si", "Si", "Si", "Si", "Si", "Si", "Si", "Si", "Si", "Si", "Si", "Si", "Si", "Si", "Si", "Si", "Si", "Si", "Si", "Si", "Si", "Si", "Si", "Si", "Si", "Si", "Si", "Si", "Si", "Si", "Si", "Si", "Si", "Si", "Si", "Si", "Si", "Si", "Si", "Pd", "Pd", "Pd", "Pd", "Pd", "Pd", "Pd", "Si", "Pd", "Si", "Pd", "Pd", "Si", "Si", "Si", "Si", "Si", "Si", "Si", "Pd", "Pd", "Pd", "Pd", "Pd", "Pd", "Pd", "Pd", "Pd", "Pd", "Pd", "Pd", "Pd", "V", "V", "V", "V", "V", "V", "V", "Pd", "Pd", "Pd", "Pd", "Pd", "Pd", "Pd", "Pd", "Pd", "Pd", "Pd", "Pd", "Pd", "Pd", "Pd", "Pd", "Pd", "Pd", "Pd", "Pd", "Pd", "V", "V", "V", "V", "V", "V", "V", "Pd", "Pd", "Pd", "Pd", "Pd", "Pd", "Pd", "Pd", "Pd", "Pd", "Pd", "Pd", "Pd", "Pd", "Pd", "Pd", "Pd", "Pd", "Pd", "Pd", "Pd"], "cartesian_positions_angstrom": [[-5.798, 8.904, -17.167], [-1.428, 2.979, -17.139], [-10.396, 7.444, -17.154], [-8.371, 4.328, -17.075], [-6.135, 1.611, -17.066], [-10.78, 0.225, -17.028], [-3.706, 5.886, -16.961], [-1.104, 5.707, -16.371], [-3.361, 8.349, -16.036], [-3.693, 1.311, -16.026], [-7.991, 6.701, -15.883], [-10.245, 2.78, -15.916], [-8.13, 0.069, -15.904], [-6.039, 3.948, -15.806], [-2.877, 4.091, -15.343], [-5.643, 7.216, -15.425], [-10.439, 5.686, -15.136], [-12.124, 8.33, -15.078], [-0.972, 1.262, -15.068], [-7.254, 9.264, -15.016], [-12.059, 3.708, -14.796], [-9.53, 8.066, -14.73], [-5.888, 1.556, -14.617], [-8.282, 4.643, -14.615], [-10.0, 0.803, -14.553], [-4.273, 6.046, -13.978], [-8.086, 2.313, -14.067], [-2.606, 7.764, -13.856], [-3.212, 1.333, -13.75], [-4.68, 9.0, -13.698], [-1.366, 5.788, -13.652], [-4.744, 3.228, -13.349], [-6.848, 7.142, -13.145], [-10.327, 3.877, -13.047], [-9.209, 9.84, -13.087], [-13.32, 9.808, -12.895], [-1.779, 3.051, -12.9], [-10.709, 7.286, -12.819], [-7.566, 4.503, -12.318], [-5.47, 5.548, -11.829], [-7.736, 2.115, -11.574], [-7.677, 8.844, -11.524], [-11.62, 2.172, -11.376], [-3.896, 8.851, -11.404], [-3.822, 2.177, -11.347], [-1.984, 5.529, -11.368], [-9.757, 5.548, -11.334], [-11.604, 8.899, -11.285], [-5.803, 3.306, -10.768], [-7.735, 6.606, -10.784], [-9.644, 3.204, -10.662], [-5.801, 9.951, -10.632], [-3.854, 6.66, -10.571], [-9.621, 9.939, -10.61], [-11.673, 6.64, -10.511], [-2.04, 9.99, -10.488], [-1.966, 3.344, -10.461], [-7.634, 6.635, -8.37], [-5.783, 3.354, -8.353], [-9.618, 3.337, -8.282], [-5.788, 9.996, -8.264], [-3.847, 6.664, -8.228], [-9.582, 10.01, -8.245], [-11.504, 6.686, -8.18], [-13.457, 9.991, -8.163], [-1.934, 3.336, -8.143], [-7.686, 4.444, -7.496], [-9.543, 7.771, -7.493], [-5.756, 1.152, -7.476], [-5.771, 7.776, -7.47], [-9.594, 1.121, -7.469], [-3.883, 4.446, -7.459], [-11.524, 4.448, -7.456], [-1.918, 7.759, -7.442], [-1.944, 1.097, -7.447], [-7.693, 4.442, -5.104], [-9.616, 7.773, -5.104], [-9.616, 1.11, -5.104], [-3.846, 4.442, -5.104], [-5.77, 7.773, -5.104], [-5.77, 1.11, -5.104], [-11.539, 4.442, -5.104], [-1.923, 7.773, -5.104], [-1.923, 1.11, -5.104], [-5.77, 5.552, -4.318], [-7.693, 8.883, -4.318], [-7.693, 2.221, -4.318], [-1.923, 5.552, -4.318], [-3.846, 8.883, -4.318], [-3.846, 2.221, -4.318], [-9.616, 5.552, -4.318], [-11.539, 8.883, -4.318], [-11.539, 2.221, -4.318], [-5.77, 5.552, -1.963], [-7.693, 8.883, -1.963], [-7.693, 2.221, -1.963], [-1.923, 5.552, -1.963], [-3.846, 8.883, -1.963], [-3.846, 2.221, -1.963], [-9.616, 5.552, -1.963], [-11.539, 8.883, -1.963], [-11.539, 2.221, -1.963], [-3.846, 6.662, -1.178], [-5.77, 9.993, -1.178], [-5.77, 3.331, -1.178], [-11.539, 6.662, -1.178], [-1.923, 9.993, -1.178], [-1.923, 3.331, -1.178], [-7.693, 6.662, -1.178], [-9.616, 9.993, -1.178], [-9.616, 3.331, -1.178], [-3.846, 6.662, 1.178], [-5.77, 9.993, 1.178], [-5.77, 3.331, 1.178], [-11.539, 6.662, 1.178], [-1.923, 9.993, 1.178], [-1.923, 3.331, 1.178], [-7.693, 6.662, 1.178], [-9.616, 9.993, 1.178], [-9.616, 3.331, 1.178], [-1.923, 7.773, 1.963], [-1.923, 1.11, 1.963], [-3.846, 4.442, 1.963], [-9.616, 7.773, 1.963], [-9.616, 1.11, 1.963], [-11.539, 4.442, 1.963], [-5.77, 7.773, 1.963], [-5.77, 1.11, 1.963], [-7.693, 4.442, 1.963], [-1.923, 7.773, 4.318], [-1.923, 1.11, 4.318], [-3.846, 4.442, 4.318], [-9.616, 7.773, 4.318], [-9.616, 1.11, 4.318], [-11.539, 4.442, 4.318], [-5.77, 7.773, 4.318], [-5.77, 1.11, 4.318], [-7.693, 4.442, 4.318], [-11.539, 8.883, 5.104], [-11.539, 2.221, 5.104], [-1.923, 5.552, 5.104], [-7.693, 8.883, 5.104], [-7.693, 2.221, 5.104], [-9.616, 5.552, 5.104], [-3.846, 8.883, 5.104], [-3.846, 2.221, 5.104], [-5.77, 5.552, 5.104], [-7.672, 8.855, 7.412], [-1.862, 5.48, 7.437], [-5.747, 5.576, 7.436], [-3.871, 8.92, 7.49], [-3.842, 2.153, 7.475], [-11.49, 2.218, 7.489], [-7.743, 2.218, 7.502], [-11.496, 8.892, 7.523], [-9.58, 5.531, 7.538], [-3.802, 6.678, 8.122], [-5.789, 3.343, 8.117], [-1.952, 3.283, 8.255], [-11.513, 6.677, 8.27], [-1.922, 9.97, 8.259], [-7.628, 6.672, 8.267], [-9.527, 9.984, 8.271], [-5.832, 9.919, 8.379], [-9.643, 3.35, 8.457], [-2.037, 6.366, 9.735], [-4.984, 1.921, 9.901], [-0.629, 1.678, 9.952], [-7.352, 3.672, 10.015], [-4.77, 5.496, 10.004], [-10.699, 6.057, 10.444], [-12.713, 9.18, 10.439], [-8.546, 10.037, 10.463], [-2.513, 3.613, 10.57], [-6.764, 6.838, 10.531], [-6.244, 9.355, 10.758], [-10.007, 3.335, 10.873], [-2.698, 1.126, 11.029], [-8.53, 5.296, 11.623], [-3.709, 6.866, 11.581], [-12.104, 4.362, 11.654], [-10.941, 8.082, 11.676], [-10.811, 1.182, 11.81], [-6.507, 2.337, 11.782], [-8.532, 7.949, 11.858], [-8.442, 0.585, 12.009], [-3.508, 9.256, 12.062], [-6.155, 4.844, 12.272], [-1.36, 6.648, 12.297], [-4.133, 2.388, 12.437], [-1.26, 2.082, 12.921], [-5.665, 7.602, 12.872], [-3.367, 4.943, 13.041], [-8.276, 3.299, 13.092], [-5.893, 0.395, 13.053], [-10.266, 6.177, 13.145], [-12.447, 9.198, 13.204], [-3.382, 0.274, 13.878], [-12.495, 4.574, 14.086], [-7.781, 5.917, 14.098], [-3.16, 7.434, 14.127], [-10.282, 1.721, 14.18], [-9.99, 8.783, 14.159], [-5.73, 3.06, 14.286], [-3.114, 2.815, 14.859], [-5.315, 5.668, 14.823], [-10.038, 4.19, 14.871], [-7.552, 8.363, 14.751], [-12.162, 7.101, 14.904], [-7.773, 1.322, 14.854], [-2.891, 10.005, 14.779], [-2.776, 5.394, 15.769], [-4.999, 8.324, 15.638], [-9.616, 6.762, 15.784], [-5.16, 0.963, 15.694], [-11.863, 9.691, 15.8], [-7.495, 3.974, 15.782], [-12.106, 2.559, 15.709], [-4.869, 3.712, 16.653], [-7.026, 6.566, 16.676], [-11.741, 5.145, 16.684], [-9.246, 9.373, 16.646], [-2.425, 8.014, 16.614], [-9.519, 2.279, 16.691], [-2.618, 0.884, 16.675], [-7.039, 1.932, 17.483], [-9.258, 4.82, 17.526], [-2.37, 3.406, 17.481], [-11.444, 7.66, 17.538], [-4.572, 6.257, 17.497], [-11.72, 0.565, 17.506], [-6.757, 9.09, 17.505], [-4.603, 1.642, 18.331], [-6.731, 4.514, 18.392], [-11.471, 3.066, 18.378], [-8.955, 7.353, 18.404], [-2.092, 5.942, 18.402], [-9.214, 0.23, 18.397], [-4.309, 8.746, 18.336], [-4.123, 4.201, 19.315], [-6.387, 7.146, 19.304], [-11.006, 5.659, 19.269], [-8.529, 9.973, 19.278], [-13.259, 8.629, 19.208], [-8.889, 2.876, 19.295], [-2.027, 1.427, 19.322], [-6.34, 2.556, 20.21], [-8.447, 5.434, 20.249], [-1.568, 3.976, 20.298], [-10.7, 8.265, 20.221], [-3.833, 6.795, 20.24], [-11.031, 1.173, 20.231], [-5.991, 9.698, 20.171]]}}, {"contact_face": "(103)", "contact_strains_percent": [0.2, -4.0], "area_angstrom2": 102.5, "formula": "Pd74Si129V20", "electron_barrier_eV": 0.5, "hole_barrier_eV": 0.62, "interface_energy_J_per_m2": -0.51, "depth_of_the_deepest_atom_whose_bonding_differs_from_the_bulks_angstrom": 3.9, "k_mesh": [4, 2, 1], "largest_force_eV_per_angstrom": 0.107, "relaxation_settled": true, "thickest_mixed_layer_angstrom": 3.5, "contact_atoms": 94, "contact_atoms_over_3.6_angstrom_from_the_semiconductors": 35, "structure_from_the_learned_potential": {"lattice_angstrom": [[7.693, 0.0, 0.0], [0.0, 13.324, 0.0], [-2.13, -1.907, 37.35]], "species": ["Pd", "Pd", "Pd", "Pd", "Pd", "Pd", "Pd", "Pd", "Pd", "Pd", "Pd", "Pd", "Si", "V", "V", "V", "Si", "Pd", "Pd", "Pd", "V", "Pd", "Pd", "Si", "Si", "Pd", "Pd", "Pd", "Si", "Pd", "Si", "Si", "Si", "Si", "Pd", "Pd", "Pd", "Pd", "Si", "Si", "Si", "Si", "Si", "Si", "Si", "Si", "Si", "Si", "Si", "Si", "Si", "Si", "Si", "Si", "Si", "Si", "Si", "Si", "Si", "Si", "Si", "Si", "Si", "Si", "Si", "Si", "Si", "Si", "Si", "Si", "Si", "Si", "Si", "Si", "Si", "Si", "Si", "Si", "Si", "Si", "Si", "Si", "Si", "Si", "Si", "Si", "Si", "Si", "Si", "Si", "Si", "Si", "Si", "Si", "Si", "Si", "Si", "Si", "Si", "Si", "Si", "Si", "Si", "Si", "Si", "Si", "Si", "Si", "Si", "Si", "Si", "Si", "Si", "Si", "Si", "Si", "Si", "Si", "Si", "Si", "Si", "Si", "Si", "Si", "Si", "Si", "Si", "Si", "Si", "Si", "Si", "Si", "Si", "Si", "Si", "Si", "Si", "Si", "Si", "Si", "Si", "Si", "Si", "Si", "Si", "Si", "Si", "Si", "Si", "Si", "Pd", "Pd", "Pd", "Pd", "Pd", "Si", "Si", "Si", "Si", "Pd", "Pd", "Pd", "Pd", "Si", "Pd", "Si", "Si", "Pd", "Pd", "Si", "Pd", "V", "V", "V", "V", "Pd", "Pd", "Pd", "Pd", "Pd", "Pd", "Pd", "Pd", "Pd", "Pd", "Pd", "Pd", "V", "V", "V", "V", "Pd", "Pd", "Pd", "Pd", "Pd", "Pd", "Pd", "Pd", "Pd", "Pd", "Pd", "Pd", "V", "V", "V", "V", "Pd", "Pd", "Pd", "Pd", "Pd", "Pd", "Pd", "Pd", "Pd", "Pd", "Pd", "Pd", "V", "V", "V", "V"], "cartesian_positions_angstrom": [[5.817, 11.46, -17.729], [1.98, 11.45, -17.643], [-0.006, 4.793, -17.602], [3.859, 4.83, -17.537], [3.834, 7.423, -17.089], [5.725, 0.744, -17.03], [1.998, 0.772, -17.052], [0.057, 7.536, -17.03], [3.929, 9.98, -16.705], [1.956, 3.365, -16.372], [0.009, 10.083, -16.425], [5.676, 3.34, -16.322], [0.189, 12.575, -16.337], [5.923, 5.964, -16.151], [1.751, 5.95, -16.128], [3.965, 12.507, -15.962], [3.791, 1.903, -15.809], [7.658, 1.532, -15.379], [5.696, 8.487, -15.235], [2.071, 8.641, -15.149], [5.938, 11.614, -15.019], [-0.02, 4.365, -14.752], [3.833, 6.262, -14.65], [5.436, 0.65, -14.452], [3.599, 10.53, -14.459], [0.076, 6.988, -14.282], [1.397, 11.486, -14.263], [2.387, 0.788, -14.178], [-0.007, 9.458, -14.031], [3.529, 3.404, -13.84], [5.631, 5.012, -13.681], [1.866, 5.285, -13.597], [3.864, 8.3, -13.558], [1.063, 2.633, -13.538], [6.096, 2.591, -13.163], [4.08, 12.37, -13.038], [7.34, -0.026, -13.039], [5.55, 10.006, -12.897], [1.873, 12.223, -11.798], [3.926, 2.399, -11.594], [7.667, 8.932, -11.562], [5.771, 5.581, -11.379], [5.819, 12.234, -11.35], [0.119, 2.264, -11.316], [1.887, 5.593, -11.287], [3.824, 8.855, -11.256], [3.8, 0.144, -10.789], [1.872, 10.076, -10.727], [7.655, 6.745, -10.639], [0.126, 13.34, -10.602], [5.831, 3.385, -10.581], [2.033, 3.39, -10.526], [3.849, 6.636, -10.53], [5.819, 10.017, -10.476], [3.833, 13.328, -8.368], [1.91, 10.004, -8.332], [7.685, 6.689, -8.267], [0.022, 13.306, -8.243], [5.801, 3.312, -8.224], [3.841, 6.648, -8.197], [1.953, 3.324, -8.196], [5.763, 9.99, -8.151], [3.814, 11.125, -7.492], [5.764, 1.083, -7.49], [1.915, 7.793, -7.47], [0.02, 4.456, -7.464], [1.942, 1.096, -7.462], [0.02, 11.094, -7.453], [3.877, 4.426, -7.438], [5.766, 7.758, -7.438], [5.77, 7.773, -5.104], [1.923, 7.773, -5.104], [0.0, 11.104, -5.104], [5.77, 1.11, -5.104], [3.846, 11.104, -5.104], [1.923, 1.11, -5.104], [0.0, 4.442, -5.104], [3.846, 4.442, -5.104], [0.0, 8.883, -4.318], [3.846, 8.883, -4.318], [1.923, 12.214, -4.318], [0.0, 2.221, -4.318], [5.77, 12.214, -4.318], [3.846, 2.221, -4.318], [1.923, 5.552, -4.318], [5.77, 5.552, -4.318], [0.0, 8.883, -1.963], [3.846, 8.883, -1.963], [1.923, 12.214, -1.963], [0.0, 2.221, -1.963], [5.77, 12.214, -1.963], [3.846, 2.221, -1.963], [1.923, 5.552, -1.963], [5.77, 5.552, -1.963], [1.923, 9.993, -1.178], [5.77, 9.993, -1.178], [3.846, 13.324, -1.178], [1.923, 3.331, -1.178], [0.0, 0.0, -1.178], [5.77, 3.331, -1.178], [3.846, 6.662, -1.178], [0.0, 6.662, -1.178], [1.923, 9.993, 1.178], [5.77, 9.993, 1.178], [3.846, 13.324, 1.178], [1.923, 3.331, 1.178], [7.693, 13.324, 1.178], [5.77, 3.331, 1.178], [3.846, 6.662, 1.178], [7.693, 6.662, 1.178], [3.846, 11.104, 1.963], [0.0, 11.104, 1.963], [5.77, 1.11, 1.963], [3.846, 4.442, 1.963], [1.923, 1.11, 1.963], [0.0, 4.442, 1.963], [5.77, 7.773, 1.963], [1.923, 7.773, 1.963], [3.846, 11.104, 4.318], [7.693, 11.104, 4.318], [5.77, 1.11, 4.318], [3.846, 4.442, 4.318], [1.923, 1.11, 4.318], [7.693, 4.442, 4.318], [5.77, 7.773, 4.318], [1.923, 7.773, 4.318], [5.77, 12.214, 5.104], [1.923, 12.214, 5.104], [0.0, 2.221, 5.104], [5.77, 5.552, 5.104], [3.846, 2.221, 5.104], [1.923, 5.552, 5.104], [0.0, 8.883, 5.104], [3.846, 8.883, 5.104], [7.623, 8.819, 7.415], [5.768, 5.545, 7.453], [3.839, 2.341, 7.478], [3.711, 8.829, 7.465], [1.884, 12.262, 7.467], [0.014, 2.242, 7.486], [1.876, 5.563, 7.482], [5.825, 12.305, 7.49], [5.693, 10.001, 7.905], [1.802, 10.013, 8.094], [3.853, 0.077, 8.196], [3.842, 6.553, 8.341], [7.648, 6.639, 8.357], [5.75, 3.404, 8.406], [1.883, 3.405, 8.44], [0.028, 0.045, 8.505], [4.991, 8.382, 9.584], [6.238, 10.928, 10.006], [7.497, 2.38, 9.955], [3.619, 2.124, 10.037], [2.178, 12.747, 10.022], [4.8, 12.763, 10.374], [1.657, 10.196, 10.409], [3.657, 5.609, 10.598], [7.507, 5.836, 10.666], [7.569, 8.464, 10.812], [5.577, 4.137, 10.832], [1.748, 4.107, 10.867], [7.311, 13.226, 11.022], [1.638, 1.52, 11.343], [3.77, 10.734, 11.338], [5.624, 1.71, 11.402], [3.554, 8.3, 11.383], [1.779, 6.779, 11.848], [5.55, 6.796, 11.841], [7.554, 10.85, 11.933], [3.651, 0.277, 12.229], [5.636, 9.314, 12.674], [7.545, 2.708, 12.741], [1.713, 9.347, 12.741], [3.626, 2.792, 12.792], [1.653, 11.988, 13.021], [7.514, 5.195, 13.015], [3.665, 5.222, 13.048], [5.665, 11.952, 13.022], [7.512, 7.806, 13.589], [5.683, 1.182, 13.746], [1.648, 1.211, 13.744], [3.692, 7.811, 13.724], [3.675, 10.502, 14.165], [5.587, 3.816, 14.228], [1.742, 3.836, 14.269], [7.513, 10.456, 14.318], [5.594, 6.342, 14.814], [3.691, 13.014, 14.898], [1.743, 6.363, 14.806], [7.507, 13.043, 14.882], [5.591, 8.93, 15.323], [3.672, 2.272, 15.376], [1.761, 8.929, 15.324], [7.506, 2.293, 15.432], [5.574, 11.549, 15.83], [3.674, 4.884, 15.845], [1.778, 11.549, 15.817], [7.505, 4.891, 15.837], [7.515, 7.466, 16.392], [5.58, 0.815, 16.514], [3.683, 7.465, 16.454], [1.755, 0.808, 16.457], [5.585, 3.384, 16.96], [3.668, 10.039, 16.888], [1.74, 3.349, 17.038], [7.527, 10.002, 17.021], [5.596, 5.913, 17.505], [3.676, 12.575, 17.539], [1.74, 5.907, 17.495], [7.523, 12.578, 17.488], [5.623, 8.495, 18.098], [3.648, 1.839, 18.172], [1.749, 8.527, 18.016], [7.512, 1.824, 18.179], [7.494, 4.436, 18.608], [5.615, 11.117, 18.57], [3.67, 4.457, 18.621], [1.744, 11.106, 18.575], [5.59, 0.337, 19.232], [3.659, 7.016, 19.114], [1.761, 0.368, 19.032], [7.562, 7.015, 19.038]]}, "structure_relaxed_in_r2scan": {"lattice_angstrom": [[7.693, 0.0, 0.0], [0.0, 13.324, 0.0], [-2.122, -1.842, 37.343]], "species": ["Pd", "Pd", "Pd", "Pd", "Pd", "Pd", "Pd", "Pd", "Pd", "Pd", "Pd", "Pd", "Si", "V", "V", "V", "Si", "Pd", "Pd", "Pd", "V", "Pd", "Pd", "Si", "Si", "Pd", "Pd", "Pd", "Si", "Pd", "Si", "Si", "Si", "Si", "Pd", "Pd", "Pd", "Pd", "Si", "Si", "Si", "Si", "Si", "Si", "Si", "Si", "Si", "Si", "Si", "Si", "Si", "Si", "Si", "Si", "Si", "Si", "Si", "Si", "Si", "Si", "Si", "Si", "Si", "Si", "Si", "Si", "Si", "Si", "Si", "Si", "Si", "Si", "Si", "Si", "Si", "Si", "Si", "Si", "Si", "Si", "Si", "Si", "Si", "Si", "Si", "Si", "Si", "Si", "Si", "Si", "Si", "Si", "Si", "Si", "Si", "Si", "Si", "Si", "Si", "Si", "Si", "Si", "Si", "Si", "Si", "Si", "Si", "Si", "Si", "Si", "Si", "Si", "Si", "Si", "Si", "Si", "Si", "Si", "Si", "Si", "Si", "Si", "Si", "Si", "Si", "Si", "Si", "Si", "Si", "Si", "Si", "Si", "Si", "Si", "Si", "Si", "Si", "Si", "Si", "Si", "Si", "Si", "Si", "Si", "Si", "Si", "Si", "Si", "Si", "Si", "Pd", "Pd", "Pd", "Pd", "Pd", "Si", "Si", "Si", "Si", "Pd", "Pd", "Pd", "Pd", "Si", "Pd", "Si", "Si", "Pd", "Pd", "Si", "Pd", "V", "V", "V", "V", "Pd", "Pd", "Pd", "Pd", "Pd", "Pd", "Pd", "Pd", "Pd", "Pd", "Pd", "Pd", "V", "V", "V", "V", "Pd", "Pd", "Pd", "Pd", "Pd", "Pd", "Pd", "Pd", "Pd", "Pd", "Pd", "Pd", "V", "V", "V", "V", "Pd", "Pd", "Pd", "Pd", "Pd", "Pd", "Pd", "Pd", "Pd", "Pd", "Pd", "Pd", "V", "V", "V", "V"], "cartesian_positions_angstrom": [[5.819, 11.439, -17.719], [1.975, 11.427, -17.662], [-0.004, 4.773, -17.585], [3.854, 4.814, -17.516], [3.826, 7.413, -17.091], [5.732, 0.74, -17.044], [2.01, 0.741, -17.051], [0.055, 7.507, -17.01], [3.921, 9.974, -16.705], [1.958, 3.333, -16.365], [0.017, 10.064, -16.414], [5.653, 3.318, -16.279], [0.164, 12.531, -16.425], [5.902, 5.914, -16.149], [1.796, 5.921, -16.137], [3.992, 12.502, -15.968], [3.775, 1.875, -15.821], [7.663, 1.45, -15.349], [5.694, 8.468, -15.281], [2.087, 8.624, -15.145], [6.001, 11.664, -14.965], [0.002, 4.352, -14.772], [3.85, 6.277, -14.622], [5.392, 0.665, -14.446], [3.667, 10.532, -14.471], [0.056, 6.981, -14.272], [1.441, 11.455, -14.252], [2.397, 0.798, -14.125], [0.015, 9.417, -14.048], [3.515, 3.454, -13.867], [5.676, 5.065, -13.659], [1.855, 5.322, -13.604], [3.883, 8.316, -13.549], [1.043, 2.618, -13.547], [6.105, 2.597, -13.208], [4.089, 12.34, -12.973], [7.284, -0.081, -13.033], [5.614, 9.964, -12.896], [1.875, 12.243, -11.813], [3.891, 2.435, -11.601], [7.67, 8.956, -11.543], [5.773, 5.584, -11.356], [5.799, 12.269, -11.265], [0.086, 2.28, -11.32], [1.876, 5.607, -11.293], [3.818, 8.872, -11.264], [3.794, 0.19, -10.789], [1.875, 10.105, -10.733], [7.654, 6.771, -10.638], [0.126, 13.354, -10.616], [5.806, 3.387, -10.569], [2.005, 3.402, -10.531], [3.843, 6.654, -10.536], [5.811, 10.048, -10.47], [3.828, 13.328, -8.376], [1.912, 10.006, -8.334], [7.683, 6.69, -8.266], [0.022, 13.314, -8.252], [5.788, 3.313, -8.216], [3.835, 6.643, -8.2], [1.936, 3.327, -8.197], [5.767, 9.981, -8.151], [3.819, 11.126, -7.496], [5.758, 1.084, -7.495], [1.914, 7.794, -7.474], [0.008, 4.459, -7.463], [1.942, 1.1, -7.464], [0.02, 11.101, -7.459], [3.864, 4.425, -7.437], [5.762, 7.752, -7.437], [5.77, 7.773, -5.104], [1.923, 7.773, -5.104], [0.0, 11.104, -5.104], [5.77, 1.11, -5.104], [3.846, 11.104, -5.104], [1.923, 1.11, -5.104], [0.0, 4.442, -5.104], [3.846, 4.442, -5.104], [0.0, 8.883, -4.318], [3.846, 8.883, -4.318], [1.923, 12.214, -4.318], [0.0, 2.221, -4.318], [5.77, 12.214, -4.318], [3.846, 2.221, -4.318], [1.923, 5.552, -4.318], [5.77, 5.552, -4.318], [0.0, 8.883, -1.963], [3.846, 8.883, -1.963], [1.923, 12.214, -1.963], [0.0, 2.221, -1.963], [5.77, 12.214, -1.963], [3.846, 2.221, -1.963], [1.923, 5.552, -1.963], [5.77, 5.552, -1.963], [1.923, 9.993, -1.178], [5.77, 9.993, -1.178], [3.846, 13.324, -1.178], [1.923, 3.331, -1.178], [0.0, 0.0, -1.178], [5.77, 3.331, -1.178], [3.846, 6.662, -1.178], [0.0, 6.662, -1.178], [1.923, 9.993, 1.178], [5.77, 9.993, 1.178], [3.846, 13.324, 1.178], [1.923, 3.331, 1.178], [7.693, 13.324, 1.178], [5.77, 3.331, 1.178], [3.846, 6.662, 1.178], [7.693, 6.662, 1.178], [3.846, 11.104, 1.963], [0.0, 11.104, 1.963], [5.77, 1.11, 1.963], [3.846, 4.442, 1.963], [1.923, 1.11, 1.963], [0.0, 4.442, 1.963], [5.77, 7.773, 1.963], [1.923, 7.773, 1.963], [3.846, 11.104, 4.318], [7.693, 11.104, 4.318], [5.77, 1.11, 4.318], [3.846, 4.442, 4.318], [1.923, 1.11, 4.318], [7.693, 4.442, 4.318], [5.77, 7.773, 4.318], [1.923, 7.773, 4.318], [5.77, 12.214, 5.104], [1.923, 12.214, 5.104], [0.0, 2.221, 5.104], [5.77, 5.552, 5.104], [3.846, 2.221, 5.104], [1.923, 5.552, 5.104], [0.0, 8.883, 5.104], [3.846, 8.883, 5.104], [7.61, 8.834, 7.427], [5.762, 5.53, 7.458], [3.837, 2.325, 7.501], [3.744, 8.841, 7.468], [1.884, 12.257, 7.467], [0.03, 2.239, 7.489], [1.859, 5.566, 7.484], [5.828, 12.317, 7.446], [5.698, 10.054, 7.964], [1.816, 9.999, 8.079], [3.869, 0.05, 8.216], [3.824, 6.525, 8.34], [7.634, 6.646, 8.363], [5.762, 3.395, 8.401], [1.88, 3.413, 8.446], [0.026, 0.039, 8.458], [5.004, 8.294, 9.554], [6.139, 10.782, 10.172], [7.508, 2.355, 9.95], [3.608, 2.115, 10.036], [2.15, 12.718, 10.018], [4.791, 12.7, 10.379], [1.638, 10.134, 10.389], [3.679, 5.629, 10.603], [7.531, 5.834, 10.661], [7.586, 8.46, 10.904], [5.604, 4.127, 10.838], [1.741, 4.105, 10.892], [7.264, 13.187, 10.951], [1.639, 1.501, 11.366], [3.69, 10.704, 11.362], [5.613, 1.706, 11.438], [3.597, 8.263, 11.395], [1.787, 6.774, 11.874], [5.581, 6.771, 11.862], [7.586, 10.844, 11.967], [3.654, 0.259, 12.21], [5.629, 9.302, 12.697], [7.551, 2.717, 12.707], [1.76, 9.334, 12.752], [3.641, 2.779, 12.766], [1.653, 11.977, 13.019], [7.533, 5.202, 13.02], [3.666, 5.22, 13.042], [5.683, 11.928, 12.963], [7.511, 7.789, 13.62], [5.701, 1.138, 13.758], [1.646, 1.185, 13.738], [3.704, 7.819, 13.731], [3.685, 10.517, 14.171], [5.599, 3.801, 14.195], [1.743, 3.821, 14.248], [7.521, 10.442, 14.311], [5.599, 6.333, 14.819], [3.687, 13.028, 14.891], [1.753, 6.346, 14.808], [7.527, 13.047, 14.892], [5.593, 8.944, 15.33], [3.683, 2.268, 15.348], [1.767, 8.936, 15.316], [7.513, 2.298, 15.404], [5.584, 11.578, 15.806], [3.678, 4.885, 15.826], [1.787, 11.562, 15.825], [7.511, 4.901, 15.821], [7.516, 7.484, 16.413], [5.591, 0.832, 16.516], [3.686, 7.47, 16.453], [1.763, 0.832, 16.459], [5.587, 3.386, 16.944], [3.683, 10.055, 16.906], [1.74, 3.374, 17.023], [7.528, 10.03, 17.018], [5.6, 5.924, 17.49], [3.682, 12.606, 17.518], [1.742, 5.935, 17.483], [7.533, 12.604, 17.483], [5.616, 8.504, 18.104], [3.662, 1.867, 18.185], [1.753, 8.556, 18.009], [7.516, 1.854, 18.171], [7.499, 4.468, 18.608], [5.618, 11.143, 18.547], [3.673, 4.488, 18.622], [1.759, 11.135, 18.588], [5.602, 0.391, 19.23], [3.671, 7.045, 19.113], [1.771, 0.397, 19.023], [7.559, 7.037, 19.065]]}}], "notes_on_the_results": {"notes": ["in all of its cells the two crystals have mixed, so the interface isn't abrupt: the barrier there is that of the mixed layer found, and not of the contact's own crystal and face, and the interface energy includes the heat of that reaction, as far as this thin cell and short search let it go", "the search could add or remove atoms at the chemical potentials given, as if from a reservoir, and the interface energy includes what that gained; had the two crystals been their only source, with pure elements left over, the same cells would give −0.55 J/m², or less if those elements reacted in turn"]}, "run_times": ["structure search with the learned potential PET-MAD, 7 runs (195 to 253 atoms): 1,133 to 1,699 s each on 16 vCPUs (AMD EPYC).", "r²SCAN relaxation in our DFT code, 2 runs (253 atoms): 490 to 529 s each on 60 vCPUs (AMD EPYC).", "r²SCAN single point in our DFT code (253 atoms): 706 s on 60 vCPUs (AMD EPYC).", "r²SCAN relaxation in our DFT code, 2 runs (223 to 225 atoms): 330 to 345 s each on 16 vCPUs (AMD EPYC).", "r²SCAN single point in our DFT code, 2 runs (225 to 253 atoms): 199 to 389 s each on 60 vCPUs (AMD EPYC).", "r²SCAN single point in our DFT code (223 atoms): 279 s on 16 vCPUs (AMD EPYC)."]}